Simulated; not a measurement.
{"formula": "SrLaCu2Si2", "space_group": "P-3m1", "property": "plasma frequency and Fermi velocity", "method": {"name": "r²SCAN", "program": "The DFT code and BoltzTraP2 26.3.1", "known_error": "In our tests on 28 metals, its plasma frequencies missed the measured ones by 13% in the median and were mostly too high, most of all in the magnets Fe and FeSn, at 1.7 and 2.6 times the measured."}, "notes": ["BoltzTraP2 interpolated the bands from 449 irreducible k-points. The sums over the Fermi surface are at 300 K, without spin–orbit coupling. The plasma frequency is Drude's, unscreened. All electrons are taken to have one mean free path λ, which isn't calculated. Correlations that make electrons heavier are left out."], "values": {"plasma_frequency_eV": 3.46, "rms_fermi_velocity_1e5_m_per_s": 5.99, "resistivity_times_mean_free_path_1e-16_ohm_m2": 26.1, "lowest_plasma_frequency_eV": 0.49, "highest_plasma_frequency_eV": 4.22, "resistivity_times_mean_free_path_along_best_axis_1e-16_ohm_m2": 17.5, "resistivity_times_mean_free_path_along_worst_axis_1e-16_ohm_m2": null}, "structure": {"cell": {"a": 4.162, "c": 8.847}, "sites": [["Sr", "1a", 0, 0, 0], ["La", "1b", 0, 0, 0.5], ["Cu", "2d", "1/3", "2/3", 0.2575], ["Si", "2d", "1/3", "2/3", 0.7394]], "relaxed_in": "r²SCAN", "starting_structure": "a calculated one from the Alexandria database"}, "ground_state": {"method": "r²SCAN", "program": "dft", "energy_above_hull_meV_per_atom": 9, "magnetic_order": "none"}, "notes_on_the_results": {"notes": ["The plasma frequency is 4.22 eV in the ab plane and 0.49 along c, with a root mean square of 3.46. On their own k-mesh, these sums have 0.28 states per eV and atom at the Fermi level.", "The resistivity times λ is 17.5 × 10⁻¹⁶ Ω m² in the ab plane and 1100 along c, with a harmonic mean of 26.1. A product of over 999 isn't given as a value, since it is only rough, and the k-mesh's noise can make it far too low."]}, "run_times": {"this_property": ["r²SCAN single point with band energies, 2 runs (6 atoms, 450 k-points): 15 s (bands at 69 k-points) and 19 s (bands at 198 k-points) on 4 vCPUs (AMD EPYC).", "r²SCAN single point with band energies, 3 runs (6 atoms, 450 k-points): from 11 s (bands at 320 k-points) to 14 s (bands at 449 k-points) on 16 vCPUs (AMD EPYC), summing to 38 s.", "BoltzTraP2, band interpolation and Boltzmann transport, 3 runs (6 atoms, 6 bands): from 4 s (69 irreducible k-points) to 6 s (198 irreducible k-points) on 4 vCPUs (AMD EPYC), summing to 14 s.", "Together these used 13 vCPU-minutes."]}}